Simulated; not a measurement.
{"formula": "LiI", "space_group": "Fm-3m", "property": "the elastic constants, and the bulk, shear and Young's moduli", "method": {"name": "small strains, starting from the crystal as relaxed in r²SCAN", "program": "our DFT code", "run_in": "r²SCAN", "as_run": ["Our DFT code strained the relaxed crystal, in r²SCAN."], "in_general": "The cell is strained slightly along each independent direction, its atoms are relaxed, and the elastic constants are read from the stresses, in the ground state's own method and magnetic order. The moduli are Hill's means for a dense polycrystal at 0 K. They say how a perfect crystal gives at first, and nothing of when it yields or breaks. Our DFT code, VASP or ABINIT gives the forces and stresses, and our own scripts fit the constants to them. Outside our DFT code they also relax the atoms, and they correct VASP's stress for its cutoff."}, "notes": ["Our DFT code strained the relaxed crystal, in r²SCAN."], "values": {"bulk_modulus_in_GPa": 21, "shear_modulus_in_GPa": 14, "Young's_modulus_in_GPa": 34}, "structure": {"cell": {"a": 6.019}, "sites": [["Li", "4a", 0, 0, 0], ["I", "4b", 0.5, 0.5, 0.5]], "relaxed_in": "r²SCAN", "starting_structure": "a measured one from the Crystallography Open Database"}, "notes_on_the_results": {"notes": ["Elastic constants in GPa (atoms relaxed under strains of about 1%): C₁₁ = 35.7, C₁₂ = 13.5, C₄₄ = 15.6.", "A polycrystal, by Hill's mean: bulk modulus 20.9 GPa, shear modulus 13.6 GPa, Young's modulus 33.5 GPa, Poisson's ratio 0.23."]}, "run_times": {"this_calculation": ["Our DFT code, r²SCAN relaxation in a fixed cell for the elastic constants, 2 runs (2 atoms, 7×7×7 k-mesh, 1 step): 4 s each on 4 vCPUs (Intel Xeon)."]}}